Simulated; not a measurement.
{"material": "amorphous Si₇₂H₁₀C₉N₉ at 2.497 g/cm³", "family": "covalent amorphous films", "design": {"base": "Si", "second": "N", "second_percent": 9, "third": "C", "third_percent": 9, "fourth": "H", "fourth_percent": 10, "packing": 104}, "nominal_atomic_percent": {"C": 9.0, "H": 10.0, "N": 9.0, "Si": 72.0}, "method": "One cell of this glass, which learned potentials quenched from the melt and DFT then relaxed. One cell's values scatter about the glass's. Springs hindered gas molecules from forming while it was hot, and where there is Si they also hinder any O from bonding to C or H. The density is an input. So fast a quench leaves far more dangling bonds than a real film has, and the composition may really crystallise or unmix. VASP then calculated the cells in r²SCAN+rVV10 at one k-point, without spin. A cell counts as relaxed if no force is over 0.15 eV/Å. A learned potential proposes how the ions follow a strain or a field, and directions in which it slides are pinned. That can leave one cell's modulus a fifth too high. The moduli are Voigt's averages, an upper bound. Neighbours are counted within 0.4 Å of the sum of their covalent radii but not across four-membered rings, and their means are over the atoms other than hydrogen. The mean bond length averages each kind of bond's median, and leaves out bonds to hydrogen. The formation energy is from the elements' crystals and molecules, whose runs had their own cutoff and k-meshes, with no correction. The electrons' responses are plain r²SCAN's. The spectrum is of independent electrons on a finer mesh, with the empty bands raised by HSE06's shift. The index is at 633 nm, from ε∞ in a finite field, with that spectrum's dispersion. A defect's absorption can pull a cell's index below √ε∞.", "check_against_measurements": {"summary": "Against measurements on deposited films, at their measured densities, this method's mean error, and its root-mean-square error in a change, were: Young's modulus 15% high and 31% (9 cases, and 4 with no value); index 31% high and 76% (10 cases, and 7 with no value); dielectric constant κ 4% low and 23% (13 cases, and 1 with no value). Over amorphous materials of all sorts, they were 1% high and 2% for 50 bond lengths, and 1% high and 13% for 53 coordination numbers. The index did no better than predicting no change. No formation energy or thermal conductivity was compared.", "properties": {"Young's modulus": {"bar": "missed, with an error in a change of 31%, against a bar of 22% and 143% for predicting no change", "least_change_taken_as_resolved": "37%"}, "dielectric constant κ": {"bar": "missed, with an error in a change of 23%, against a bar of 15% and 40% for predicting no change", "least_change_taken_as_resolved": "27%"}, "mean bond length": {"bar": "missed, with an error in a change of 2.7% among films, against a bar of 2% and 22% for predicting no change", "least_change_taken_as_resolved": "4%"}, "mean coordination number": {"bar": "missed, with an error in a change of 13% (15% among films), against a bar of 10% and 69% for predicting no change", "least_change_taken_as_resolved": "17%"}}, "failed": {"refractive index": "an error in a change of 76%, against a bar of 3.5% and 18% for predicting no change"}}, "atoms_in_the_cell": {"C": 10, "H": 11, "N": 9, "Si": 77}, "density_g_per_cm3": 2.497, "youngs_modulus_gpa": 146.196, "mean_coordination": 3.896, "mean_bond_length_angstrom": 2.162, "formation_energy_ev_per_atom": 0.061, "pressure_gpa": 0.504, "bulk_modulus_gpa": 91.711, "shear_modulus_gpa": 59.222, "hse06_gap_between_levels_at_gamma_ev": 0.591, "failures": ["It gave no response to a field. Its ε∞ was very uneven or far too large, as a level in the gap can make it, and is left out."], "structure_from_the_learned_potential": {"cubic_cell_side_angstrom": 11.718, "positions_angstrom": {"C": [[8.769, 0.924, 0.133], [5.473, 7.243, 1.49], [6.941, 11.061, 9.736], [6.588, 8.132, 10.284], [7.946, 6.553, 0.6], [5.692, 5.284, 10.451], [8.113, 9.612, 0.675], [6.948, 4.848, 2.963], [4.94, 10.046, 0.255], [8.19, 7.664, 3.38]], "H": [[6.658, 0.797, 6.12], [5.336, 9.401, 8.291], [5.884, 2.346, 8.571], [2.334, 10.272, 3.396], [0.235, 9.77, 9.18], [10.513, 3.101, 0.941], [6.295, 8.264, 7.225], [11.419, 9.826, 3.138], [6.98, 10.498, 5.171], [11.492, 0.252, 8.339], [3.679, 3.187, 4.632]], "N": [[6.151, 9.614, 2.937], [1.375, 8.99, 1.409], [8.935, 11.555, 7.292], [8.112, 6.092, 8.761], [10.36, 7.993, 1.609], [9.656, 7.925, 10.502], [10.913, 10.546, 0.652], [9.673, 10.842, 9.957], [8.383, 8.948, 8.203]], "Si": [[0.203, 3.43, 5.972], [0.27, 0.043, 11.64], [7.408, 1.04, 10.511], [11.446, 9.345, 1.744], [1.731, 3.32, 9.723], [4.987, 0.622, 3.264], [9.704, 5.391, 8.316], [11.347, 11.091, 9.524], [5.283, 4.337, 2.268], [10.566, 1.098, 2.815], [10.839, 6.977, 6.993], [10.001, 7.147, 3.127], [3.574, 9.297, 10.776], [6.255, 6.783, 11.526], [7.066, 4.739, 4.926], [11.206, 2.987, 9.964], [5.068, 4.607, 6.652], [8.691, 4.973, 11.654], [0.888, 4.754, 2.491], [7.724, 1.723, 1.488], [4.04, 2.724, 3.264], [8.324, 3.914, 1.949], [2.059, 9.193, 7.537], [8.169, 2.624, 5.12], [2.935, 5.52, 6.366], [2.178, 5.963, 0.904], [3.437, 7.773, 6.159], [9.071, 11.206, 3.795], [9.065, 8.441, 6.679], [7.128, 6.587, 2.267], [1.845, 1.83, 6.507], [4.056, 6.264, 2.299], [2.181, 0.45, 1.111], [9.735, 10.578, 5.996], [5.402, 11.0, 8.61], [8.234, 7.726, 9.414], [0.414, 9.864, 5.897], [4.062, 11.188, 5.038], [7.379, 4.786, 9.746], [10.304, 4.78, 2.868], [5.749, 1.798, 0.153], [5.796, 9.752, 4.638], [0.906, 7.332, 8.467], [5.02, 3.971, 11.656], [9.069, 7.995, 0.406], [2.749, 7.263, 4.003], [7.347, 2.595, 8.813], [11.369, 7.397, 10.421], [1.636, 8.053, 11.679], [2.653, 1.479, 8.681], [4.657, 5.763, 8.885], [4.958, 9.005, 1.809], [3.096, 10.86, 9.073], [4.098, 2.434, 7.087], [2.301, 5.357, 8.606], [7.868, 9.462, 2.63], [1.206, 5.414, 4.771], [2.656, 9.068, 2.599], [6.632, 9.783, 11.154], [9.341, 10.864, 11.705], [7.292, 1.002, 3.644], [2.722, 3.907, 11.701], [11.67, 7.509, 4.87], [5.719, 7.882, 5.919], [1.103, 0.771, 3.088], [5.008, 8.089, 9.281], [10.394, 3.172, 7.755], [10.716, 5.168, 10.497], [10.443, 1.783, 0.234], [10.339, 2.929, 4.302], [2.095, 2.739, 1.991], [8.722, 1.626, 7.178], [4.483, 0.03, 0.996], [5.306, 0.519, 6.658], [1.785, 11.648, 5.138], [7.756, 7.072, 5.153], [8.488, 10.61, 8.724]]}}, "structure_relaxed_by_dft": {"cubic_cell_side_angstrom": 11.718, "positions_angstrom": {"C": [[8.764, 0.941, 0.128], [5.488, 7.25, 1.476], [6.928, 11.07, 9.725], [6.598, 8.141, 10.281], [7.959, 6.546, 0.594], [5.681, 5.289, 10.46], [8.111, 9.621, 0.691], [6.941, 4.839, 2.958], [4.943, 10.05, 0.241], [8.179, 7.672, 3.387]], "H": [[6.643, 0.811, 6.062], [5.322, 9.412, 8.262], [5.859, 2.347, 8.56], [2.42, 10.313, 3.357], [0.211, 9.753, 9.157], [10.645, 3.169, 0.841], [6.334, 8.253, 7.285], [11.424, 9.821, 3.165], [6.944, 10.497, 5.212], [11.507, 0.265, 8.388], [3.8, 3.185, 4.67]], "N": [[6.122, 9.61, 2.968], [1.368, 8.974, 1.424], [8.93, 11.561, 7.289], [8.096, 6.077, 8.756], [10.351, 7.991, 1.619], [9.661, 7.918, 10.5], [10.912, 10.54, 0.664], [9.659, 10.844, 9.97], [8.379, 8.954, 8.214]], "Si": [[0.196, 3.465, 5.927], [0.267, 0.042, 11.647], [7.414, 1.061, 10.483], [11.438, 9.343, 1.763], [1.66, 3.284, 9.754], [5.001, 0.615, 3.248], [9.704, 5.372, 8.324], [11.336, 11.069, 9.547], [5.263, 4.33, 2.268], [10.516, 1.08, 2.77], [10.828, 6.933, 7.012], [9.982, 7.122, 3.126], [3.556, 9.317, 10.765], [6.273, 6.794, 11.532], [7.087, 4.742, 4.93], [11.128, 2.947, 9.916], [5.075, 4.628, 6.65], [8.699, 4.955, 11.664], [0.868, 4.817, 2.472], [7.73, 1.722, 1.507], [4.042, 2.715, 3.279], [8.327, 3.903, 1.941], [2.062, 9.196, 7.5], [8.18, 2.631, 5.11], [2.903, 5.499, 6.407], [2.191, 5.961, 0.889], [3.469, 7.74, 6.163], [9.07, 11.195, 3.813], [9.093, 8.42, 6.713], [7.137, 6.588, 2.262], [1.849, 1.875, 6.478], [4.077, 6.264, 2.271], [2.188, 0.437, 1.1], [9.737, 10.562, 6.007], [5.407, 11.017, 8.59], [8.238, 7.714, 9.411], [0.418, 9.855, 5.864], [4.049, 11.2, 5.022], [7.374, 4.771, 9.755], [10.295, 4.765, 2.869], [5.772, 1.801, 0.16], [5.768, 9.74, 4.677], [0.91, 7.339, 8.47], [4.993, 3.957, 11.663], [9.064, 8.0, 0.412], [2.851, 7.263, 3.969], [7.333, 2.607, 8.778], [11.368, 7.366, 10.42], [1.631, 8.049, 11.681], [2.647, 1.499, 8.669], [4.654, 5.752, 8.869], [4.948, 9.007, 1.807], [3.082, 10.879, 9.054], [4.106, 2.453, 7.092], [2.294, 5.342, 8.659], [7.852, 9.468, 2.642], [1.254, 5.499, 4.732], [2.668, 9.077, 2.602], [6.647, 9.791, 11.157], [9.336, 10.88, 0.011], [7.301, 0.998, 3.659], [2.677, 3.86, 11.718], [11.611, 7.48, 4.886], [5.749, 7.869, 5.977], [1.067, 0.757, 3.065], [5.026, 8.095, 9.292], [10.4, 3.17, 7.709], [10.713, 5.138, 10.513], [10.473, 1.782, 0.276], [10.354, 2.907, 4.282], [2.032, 2.761, 2.102], [8.722, 1.636, 7.169], [4.493, 0.034, 0.993], [5.304, 0.54, 6.626], [1.781, 11.672, 5.133], [7.761, 7.072, 5.16], [8.482, 10.62, 8.729]]}}, "run_times": ["melt and quenches on learned NEPs in LAMMPS, and an anneal on PET-MAD-S 1.6, 6 runs (104 to 107 atoms): 4,168 to 5,359 s each on 4 vCPUs (AMD EPYC).", "r²SCAN+rVV10 relaxation in VASP, 6 runs (104 to 107 atoms): 588 to 1,382 s each on 16 vCPUs (AMD EPYC).", "r²SCAN response to a field in VASP, 4 runs (104 to 107 atoms): 1,885 to 2,429 s each on 16 vCPUs (AMD EPYC).", "r²SCAN+rVV10 force constants in VASP, 4 runs (104 to 107 atoms): 520 to 1,274 s each on 16 vCPUs (AMD EPYC, Intel Xeon).", "r²SCAN+rVV10 elastic constants in VASP, 6 runs (104 to 107 atoms): 613 to 1,808 s each on 16 vCPUs (AMD EPYC, Intel Xeon).", "HSE06 levels in VASP, 4 runs (104 to 107 atoms): 122 to 360 s each on 16 vCPUs (AMD EPYC, Intel Xeon).", "r²SCAN optical spectrum in VASP, 4 runs (104 to 107 atoms): 523 to 762 s each on 16 vCPUs (AMD EPYC)."]}